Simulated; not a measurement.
{"formula": "SrIn2NpF8", "space_group": "Pmmm", "property": "Bader charges", "method": {"name": "r²SCAN+U (U = 1 eV on Np), with Bader's analysis of the density", "program": "our DFT code", "known_error": "In our tests on over 100 crystals, our DFT code's and VASP's mean charges of an element differed by 0.01 e in the median, and by about 0.3 e at most, in perchlorates, where our DFT code's match a calculation with all the electrons."}, "notes": ["Sites are numbered by element in the order of the structure's list, and are given only where an element's atoms differ by 0.05 e or more.", "A Bader charge is not an oxidation state: in a salt it's usually smaller, and in an alloy it also counts how the atoms share the space.", "Our own script averages the atoms' charges, and gives any maximum of the density on a bond between two like atoms of a non-metal or metalloid to those atoms.", "The values leave out spin–orbit coupling.", "The remaining notes are on the crystal's structure and ground state.", "The ground state's moments on neptunium are the spins alone, without the orbital moments that spin–orbit coupling brings. The real moments on neptunium, and their order, may be quite different, or they may vanish.", "r²SCAN+U can choose the wrong magnetic order, or give one to a crystal that really has none."], "caution": "The crystal's structure or ground state is in some doubt; see the notes after the results.", "values": {"mean_charges_e": {"Sr": 1.73, "In": 0.94, "Np": 2.82, "F": -0.81}, "charges_of_unlike_sites_e": {"F1": -0.86, "F2": -0.78, "F3": -0.79}, "mean_basin_volumes_Å3": {"Sr": 16.9, "In": 28.5, "Np": 15.7, "F": 15.2}}, "structure": {"cell": {"a": 3.987, "b": 6.6, "c": 8.068}, "sites": [["Sr", "1a", 0, 0, 0], ["In", "2t", 0.5, 0.5, 0.2321], ["Np", "1c", 0, 0, 0.5], ["F", "2o", 0.5, 0.228, 0], ["F", "2p", 0.5, 0.1852, 0.5], ["F", "4u", 0, 0.1967, 0.2758]], "relaxed_in": "r²SCAN+U (U = 1 eV on Np)", "starting_structure": "a calculated one from the Alexandria database"}, "ground_state": {"method": "r²SCAN+U", "program": "our DFT code", "energy_above_hull_meV_per_atom": 144, "magnetic_order": "ferromagnetic", "kind_of_order_is_decided_in_this_method": false}, "notes_on_the_results": {"notes": ["The remaining notes are on the crystal's structure and ground state.", "The magnetic order is undecided, since the lowest states are too close to rank with confidence."]}, "run_times": {"this_property": ["Our DFT code, r²SCAN+U single point with Bader charges (12 atoms, 200 k-points, spin-polarised): 12 s on 16 vCPUs (AMD EPYC)."]}}